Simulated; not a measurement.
{"formula": "PtVTe4", "space_group": "C2/m", "property": "plasma frequency and Fermi velocity", "method": {"name": "r²SCAN+rVV10", "program": "The DFT code and BoltzTraP2 26.3.1", "known_error": "In our tests on 28 metals, its plasma frequencies missed the measured ones by 13% in the median and were mostly too high, most of all in the magnets Fe and FeSn, at 1.7 and 2.6 times the measured."}, "notes": ["BoltzTraP2 interpolated the bands from 396 irreducible k-points. The sums over the Fermi surface are at 300 K, without spin–orbit coupling. The plasma frequency is Drude's, unscreened. All electrons are taken to have one mean free path λ, which isn't calculated. Correlations that make electrons heavier are left out.", "These are the figures of the magnetic order that is given, and can change much with that order.", "The remaining notes are on the crystal's structure and ground state.", "r²SCAN+rVV10 can give a metal moments that are too large, or that the real one lacks, and can choose the wrong order."], "caution": "The crystal's structure or ground state is in some doubt; see the notes after the results.", "structure": {"cell": {"a": 12.818, "b": 3.802, "c": 6.731, "beta": 100.17}, "sites": [["Pt", "2a", 0, 0, 0], ["V", "2d", 0, 0.5, 0.5], ["Te", "4i", 0.1251, 0, 0.3677], ["Te", "4i", 0.3783, 0, 0.1214]], "relaxed_in": "r²SCAN+rVV10", "starting_structure": "a calculated one from the Alexandria database"}, "values": {"plasma_frequency_eV": 2.52, "rms_fermi_velocity_1e5_m_per_s": 4.11, "resistivity_times_mean_free_path_1e-16_ohm_m2": 34.4, "lowest_plasma_frequency_eV": 1.98, "highest_plasma_frequency_eV": 2.96, "resistivity_times_mean_free_path_along_best_axis_1e-16_ohm_m2": 25.1, "resistivity_times_mean_free_path_along_worst_axis_1e-16_ohm_m2": 56.2, "spin_polarisation_of_current_percent": -17}, "ground_state": {"method": "r²SCAN+rVV10", "program": "dft", "energy_above_hull_meV_per_atom": 101, "magnetic_order": "ferromagnetic", "kind_of_order_is_decided_in_this_method": false}, "notes_on_the_results": {"notes": ["The plasma frequency is 2.96 eV along b, 2.51 at 4° from c and 1.98 at 4° from the normal to the bc plane, with a root mean square of 2.52.", "The resistivity times λ is 25.1 × 10⁻¹⁶ Ω m² along b, 34.0 normal to the ab plane and 56.2 along a, with a harmonic mean of 34.4.", "The mean plasma frequency is 1.62 eV for the majority spin and 1.92 eV for the minority spin, which add in squares. In these sums the two spins have 0.24 and 0.15 states per eV and atom, with root-mean-square velocities of 3.38 and 5.06 × 10⁵ m/s. With one relaxation time, the current's spin polarisation is 17%, in favour of the minority spin.", "The remaining notes are on the crystal's structure and ground state.", "The magnetic order is undecided, since the lowest states are too close to rank with confidence."]}, "run_times": {"this_property": ["r²SCAN+rVV10 single point with band energies, 3 runs (6 atoms, 640 k-points, spin-polarised): from 28 s (bands at 121 k-points) to 54 s (bands at 396 k-points) on 16 vCPUs (Intel Xeon), summing to 2.1 min.", "BoltzTraP2, band interpolation and Boltzmann transport, 2 runs (6 atoms, 8 bands): 3 s (121 irreducible k-points) and 4 s (396 irreducible k-points) on 4 vCPUs (AMD EPYC).", "Together these used 34 vCPU-minutes."]}}